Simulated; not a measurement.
{"formula": "MgNi2Bi4", "space_group": "Cmcm", "property": "optical response and colour of a metal", "method": {"name": "r²SCAN+rVV10", "program": "dft", "known_error": "In our tests on 21 metals, its reflectance near 633 nm missed the measured one by 4 percentage points in the median, but by 19 to 28 in copper, TiN and AuAl₂, and in an earlier test by 38 in VN."}, "notes": ["The spectrum is that of independent particles, without local fields or spin–orbit coupling. The free electrons' damping isn't calculated, but taken as 0.1 eV. The transitions between bands are smeared by 0.1 eV, and their lifetimes, which would smooth peaks and dips, are left out.", "A reflectance is a flat surface's at normal incidence, and the colour is that of its mirror reflection in daylight. They and ε are means over polarisations. The film is free-standing and has that mean ε, and the sunlight is AM1.5G. The sphere is far smaller than the wavelength, and a value for a range is a mean over photon energy.", "Local fields would change ε most for light polarised perpendicular to its layers.", "The lowest plasmon is taken as the first energy at which ε₁ rises through zero with an ε₂ under 2, or under 5 if that zero is sharp. The strongest peak of energy loss can lie far higher. Over 8 eV ε₁ often grazes zero, so the plasmon can be many eV wide, and another zero could have counted. Its energy hasn't been tested against measurement."], "values": {"unscreened_plasma_energy_of_free_electrons_eV": 4.21, "least_unscreened_plasma_energy_over_polarisations_eV": 3.02, "polarisation_of_plasmon_and_onset": "along b", "lowest_plasmon_eV": 15.12, "interband_onset_eV": null, "reflectance_percent": {"450 nm": 52, "550 nm": 54, "633 nm": 52, "650 nm": 52}, "permittivity_at_633_nm": {"ε1": 2.3, "ε2": 19}, "interband_ε2": {"0.5 eV": 59, "0.75 eV": 37, "1 eV": 27, "1.25 eV": 24, "1.5 eV": 25, "2 eV": 19, "3 eV": 15, "5 eV": 8.3}, "colour_CIELAB": {"L*": 78, "a*": -2, "b*": 1, "C*": 2}, "sunlight_absorbed_by_an_opaque_piece_percent": 42, "daylight_through_a_10_nm_film_percent": 22, "width_of_hyperbolic_range_eV": 0.0, "absorption_of_a_small_sphere_in_water_um2_per_um3": {"400 to 700 nm": 14, "700 to 1350 nm": 5.7}, "mean_interband_ε2_from_800_to_2500_nm": 32}, "structure": {"cell": {"a": 3.998, "b": 13.25, "c": 12.659}, "sites": [["Mg", "4c", 0, 0.203, 0.25], ["Ni", "4c", 0, 0.0103, 0.25], ["Ni", "4c", 0, 0.3954, 0.25], ["Bi", "8f", 0, 0.1584, 0.6192], ["Bi", "8f", 0, 0.4361, 0.6173]], "relaxed_in": "r²SCAN+rVV10", "starting_structure": "a calculated one from the Open Quantum Materials Database"}, "ground_state": {"method": "r²SCAN+rVV10", "program": "dft", "energy_above_hull_meV_per_atom": 0, "magnetic_order": "none"}, "notes_on_the_results": {"notes": ["The free electrons' plasma energy is 4.21 eV (4.7 along a, 4.7 along b and 3.0 along c). The plasmon is given for light polarised along b, where the crystal conducts best. With the transitions between bands, the lowest plasmon lies at 15.12 eV, where that polarisation's ε₁ rises through zero and ε₂, with the free electrons' part, is 0.62.", "For light polarised along b, the ε₂ of the transitions between bands is already over 1 at 0.3 eV, the lowest energy that is looked at, so no onset is given. A clear window, in which it stays under 1 just above the plasmon, is looked for only where the plasmon lies under 5 eV.", "At 633 nm, by axis, ε is 3.7 + 19i along a, −2.6 + 19i along b and 5.8 + 20i along c. Depending on the polarisation, it reflects 50% along a, 56% along b and 49% along c, a contrast of 6 points by the unrounded values.", "The absorption of a small sphere of it in water has no strong, clear peak between 0.5 and 5 eV, but rises to 62 μm² per μm³ by 5 eV. The sphere's plasmon needs ε₁ near −3.5 and a small ε₂.", "From 0.91 eV to 2.92 eV, ε₁ is negative for one polarisation and positive for another, and that is the widest of several such stretches. But to count as hyperbolic it has to be larger in size than ε₂ in both, and no such range is 0.05 eV wide. Within that stretch it comes nearest at 1.40 eV, where ε is 5.2 + 21i along a, −8.2 + 26i along b and 6.0 + 29i along c."]}, "run_times": {"this_property": ["r²SCAN+rVV10 single point with independent-particle optics (14 atoms, 192 k-points, 114 empty bands): 38 min on 16 vCPUs (AMD EPYC)."]}}